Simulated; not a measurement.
{"formula": "Y4RuCd", "space_group": "F-43m", "property": "phonon spectrum", "method": {"name": "harmonic phonons by finite displacements in r²SCAN", "program": "The DFT code for the forces and phonopy 4.13 for the interpolation, with our own scripts for the force constants and sums", "known_error": "In our tests on crystals that r²SCAN makes metals without moments, the entropy at 298 K was typically 2% from the measured one and at worst 13% too low (13 crystals), the highest optical frequency at Γ, without any longitudinal shift, typically 4% and at worst 14% (14), and the zone's boundary wasn't tested."}, "notes": ["The force constants are from frozen waves at 3 distinct wavevectors, on a superlattice that is at least 19 Å across.", "The electrons are smeared by 0.15 eV, which weakens any anomaly that comes from the Fermi surface.", "The sums over the modes are given whether or not the crystal survives to each temperature, and leave out anharmonicity, thermal expansion and the electrons' part.", "The k-points can move a metal's low modes far: in our tests a denser mesh raised one by half in one metal, and made a large imaginary one real in another.", "An instability that the Fermi surface causes between the calculated wavevectors could be missed, as could a weak one to a uniform strain.", "The Debye temperature is that of a Debye spectrum with the same mean frequency, and can lie far from the usual one, which rests on the sound waves.", "The dispersion's lines are in the reciprocal axes of the conventional cell, and run from Γ up to the wave that doubles the primitive cell. A point with * is interpolated, which is least sure for the lowest branches, and can make a real mode imaginary."], "structure": {"cell": {"a": 13.62}, "sites": [["Y", "16e", 0.0966, 0.0966, 0.0966], ["Y", "24f", 0.3109, 0, 0], ["Y", "24g", 0.5602, 0.25, 0.25], ["Ru", "16e", 0.8891, 0.8891, 0.8891], ["Cd", "16e", 0.3293, 0.3293, 0.3293]], "relaxed_in": "r²SCAN", "starting_structure": "a calculated one from the Materials Project"}, "values": {"has_imaginary_modes": false, "highest_frequency_cm-1": 188, "optical_frequencies_at_gamma_cm-1": [31, 31, 48, 48, 48, 62, 62, 62, 68, 68, 68, 79, 79, 79, 79, 79, 79, 81, 81, 87, 87, 87, 96, 96, 96, 101, 101, 102, 102, 102, 106, 106, 106, 112, 112, 112, 119, 119, 119, 124, 124, 124, 125, 127, 127, 127, 133, 133, 133, 134, 137, 137, 137, 145, 146, 146, 146, 153, 153, 156, 156, 156, 156, 165, 165, 165, 181, 181, 181], "frequencies_at_zone_boundary_cm-1": {"L": [32, 32, 42, 42, 42, 49, 49, 61, 66, 66, 66, 67, 67, 74, 76, 77, 77, 80, 80, 80, 84, 84, 87, 88, 88, 93, 93, 93, 96, 96, 97, 99, 99, 100, 103, 103, 105, 110, 110, 112, 113, 117, 117, 122, 125, 125, 125, 133, 133, 134, 135, 135, 136, 139, 139, 141, 141, 141, 146, 149, 153, 153, 154, 155, 156, 156, 165, 165, 169, 183, 183, 188], "X": [33, 36, 36, 43, 43, 49, 61, 61, 62, 71, 73, 74, 74, 74, 76, 77, 77, 77, 79, 79, 84, 84, 89, 90, 90, 91, 91, 94, 95, 98, 98, 98, 99, 101, 101, 104, 104, 106, 111, 111, 112, 112, 119, 120, 122, 125, 125, 130, 130, 132, 133, 135, 136, 136, 137, 144, 144, 146, 146, 148, 148, 151, 152, 156, 156, 159, 163, 163, 173, 183, 188, 188]}, "dispersion_cm-1": {"(ζ, 0, 0)": {"ζ = 0": [0, 0, 0, 31, 31, 48, 48, 48, 62, 62, 62, 68, 68, 68, 79, 79, 79, 79, 79, 79, 81, 81, 87, 87, 87, 96, 96, 96, 101, 101, 102, 102, 102, 106, 106, 106, 112, 112, 112, 119, 119, 119, 124, 124, 124, 125, 127, 127, 127, 133, 133, 133, 134, 137, 137, 137, 145, 146, 146, 146, 153, 153, 155, 157, 157, 157, 165, 165, 165, 181, 181, 181], "ζ = 1/2*": [24, 24, 30, 39, 45, 45, 51, 59, 63, 63, 68, 70, 70, 70, 74, 74, 76, 77, 79, 79, 81, 84, 89, 89, 90, 92, 94, 94, 95, 97, 97, 102, 102, 103, 108, 108, 110, 110, 110, 112, 112, 119, 124, 124, 125, 126, 129, 129, 129, 131, 132, 134, 134, 136, 139, 141, 141, 147, 147, 149, 150, 150, 155, 156, 156, 158, 164, 164, 169, 182, 185, 185], "ζ = 1": [33, 36, 36, 43, 43, 49, 61, 61, 62, 71, 73, 74, 74, 74, 76, 77, 77, 77, 79, 79, 84, 84, 89, 90, 90, 91, 91, 94, 95, 98, 98, 98, 99, 101, 101, 104, 104, 106, 111, 111, 112, 112, 119, 120, 122, 125, 125, 130, 130, 132, 133, 135, 136, 136, 137, 144, 144, 146, 146, 148, 148, 151, 152, 156, 156, 159, 163, 163, 173, 183, 188, 188]}, "(ζ, ζ, 0)": {"ζ = 0": [0, 0, 0, 31, 31, 48, 48, 48, 62, 62, 62, 68, 68, 68, 79, 79, 79, 79, 79, 79, 81, 81, 87, 87, 87, 96, 96, 96, 101, 101, 102, 102, 102, 106, 106, 106, 112, 112, 112, 119, 119, 119, 124, 124, 124, 125, 127, 127, 127, 133, 133, 133, 134, 137, 137, 137, 145, 146, 146, 146, 153, 153, 155, 157, 157, 157, 165, 165, 165, 181, 181, 181], "ζ = 1/2*": [31, 32, 38, 42, 46, 50, 53, 60, 63, 64, 65, 68, 70, 73, 74, 75, 76, 79, 79, 81, 84, 84, 86, 90, 90, 92, 93, 96, 96, 97, 98, 100, 101, 103, 103, 106, 108, 109, 110, 110, 113, 115, 118, 120, 123, 126, 130, 130, 131, 132, 133, 135, 136, 137, 140, 140, 143, 144, 145, 149, 151, 152, 154, 154, 157, 158, 165, 166, 170, 183, 184, 187], "ζ = 1": [33, 36, 36, 43, 43, 49, 61, 61, 62, 71, 73, 74, 74, 74, 76, 77, 77, 77, 79, 79, 84, 84, 89, 90, 90, 91, 91, 94, 95, 98, 98, 98, 99, 101, 101, 104, 104, 106, 111, 111, 112, 112, 119, 120, 122, 125, 125, 130, 130, 132, 133, 135, 136, 136, 137, 144, 144, 146, 146, 148, 148, 151, 152, 156, 156, 159, 163, 163, 173, 183, 188, 188]}, "(ζ, ζ, ζ)": {"ζ = 0": [0, 0, 0, 31, 31, 48, 48, 48, 62, 62, 62, 68, 68, 68, 79, 79, 79, 79, 79, 79, 81, 81, 87, 87, 87, 96, 96, 96, 101, 101, 102, 102, 102, 106, 106, 106, 112, 112, 112, 119, 119, 119, 124, 124, 124, 125, 127, 127, 127, 133, 133, 133, 134, 137, 137, 137, 145, 146, 146, 146, 153, 153, 155, 157, 157, 157, 165, 165, 165, 181, 181, 181], "ζ = 1/4*": [20, 20, 36, 36, 40, 45, 52, 52, 62, 62, 65, 67, 70, 70, 75, 75, 76, 79, 79, 82, 83, 83, 88, 89, 89, 94, 94, 94, 97, 97, 101, 101, 101, 103, 108, 108, 110, 110, 110, 115, 116, 116, 116, 123, 125, 125, 128, 130, 130, 132, 136, 136, 136, 137, 137, 139, 143, 143, 146, 149, 152, 154, 154, 156, 156, 156, 165, 165, 167, 182, 182, 184], "ζ = 1/2": [32, 32, 42, 42, 42, 49, 49, 61, 66, 66, 66, 67, 67, 74, 76, 77, 77, 80, 80, 80, 84, 84, 87, 88, 88, 93, 93, 93, 96, 96, 97, 99, 99, 100, 103, 103, 105, 110, 110, 112, 113, 117, 117, 122, 125, 125, 125, 133, 133, 134, 135, 135, 136, 139, 139, 141, 141, 141, 146, 149, 153, 153, 154, 155, 156, 156, 165, 165, 169, 183, 183, 188]}}, "density_of_states": {"bin_width_cm-1": 10, "percent_of_modes": [0, 0, 1, 3, 4, 3, 6, 8, 8, 11, 9, 6, 7, 10, 7, 8, 3, 1, 4]}, "mean_frequency_cm-1": 108, "mean_frequency_by_element_cm-1": {"Y": 116, "Ru": 97, "Cd": 87}, "debye_temperature_of_the_mean_frequency_K": 208, "widest_gap_cm-1": 8, "branch_groups": [{"branches": 69, "range_cm-1": [0, 173], "kinetic_energy_percent": {"Y": 66, "Cd": 17, "Ru": 17}}, {"branches": 3, "range_cm-1": [181, 188], "kinetic_energy_percent": {"Y": 90}}], "zero_point_energy_meV_per_atom": 20.1, "vibrational_free_energy_meV_per_atom": {"50 K": 19, "100 K": 12, "200 K": -16, "298 K": -55, "600 K": -221, "1000 K": -501}, "vibrational_entropy_J_per_K_mol_atoms": {"50 K": 6.9, "100 K": 18.4, "200 K": 33.8, "298 K": 43.4, "600 K": 60.6, "1000 K": 73.3}, "isochoric_heat_capacity_J_per_K_mol_atoms": {"50 K": 12.3, "100 K": 20.2, "200 K": 23.6, "298 K": 24.3, "600 K": 24.8, "1000 K": 24.9}, "isochoric_specific_heat_at_298_K_J_per_g_K": 0.256, "mean_on_site_force_constant_N_per_m": {"Y": 79, "Ru": 66, "Cd": 54}, "rms_displacement_along_one_axis_at_298_K_Å": {"Y": 0.108, "Ru": 0.125, "Cd": 0.11}, "rms_displacement_along_one_axis_at_0_K_Å": {"Y": 0.044, "Ru": 0.046, "Cd": 0.043}}, "ground_state": {"method": "r²SCAN", "program": "dft", "energy_above_hull_meV_per_atom": 1, "magnetic_order": "none"}, "notes_on_the_results": {"notes": ["The zone's boundary is listed only where a wave doubles the cell. The softest mode there has 65% of its kinetic energy on Y, 20% on Ru and 15% on Cd, and moves the atoms mostly across the wavevector. Y moves furthest."]}, "run_times": {"this_property": ["r²SCAN single point, 39 runs: from 12 s (24 atoms, 6×6×6 k-mesh) to 18 min (48 atoms, 108 k-points) on 16 vCPUs, summing to 2.9 h.", "phonopy, phonon spectrum and thermal properties from given force constants (24 atoms): 2 s on 4 vCPUs (AMD EPYC).", "phonopy, phonon density of states from given force constants (24 atoms): 1 s on 4 vCPUs (AMD EPYC).", "phonopy, phonon dispersion from given force constants (24 atoms): 2 s on 4 vCPUs (AMD EPYC).", "Together these used 47 vCPU-hours."]}}